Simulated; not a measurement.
{"formula": "PuBr2Cl3", "space_group": "Cm", "property": "magnetic ground state among collinear orders", "method": {"name": "r²SCAN+rVV10", "program": "dft", "known_error": "On compounds of Ce, Yb and the actinides in our tests, it told rightly whether a magnet has a net moment or is an antiferromagnet in 29 of 41, and gave moments to 30 of 43 that have no magnetic order."}, "notes": ["The moments are spins alone, and a site's is that within a sphere whose radius is about 0.4 of its atom's shortest bond.", "A label such as Br1 counts that element's sites, in the structure's order.", "The values with spin–orbit coupling rest on a further run, with no atom moved and the spins started along c. All the others leave it out. A small change in an actinide's spin doesn't show that the coupling matters little.", "A partly filled 5f shell has several states in r²SCAN, and a calculation can end in one that is up to 0.1 eV per atom above the lowest, with another gap and another ranking of the magnetic orders. An order of the 5f electrons can distort a crystal far more here than it really does: in our tests it strained a cubic one by 3.5%.", "The moments on plutonium are the spins alone, without the orbital moment, which opposes the spin and is usually as large or larger. The real moments on plutonium, and their order, may be quite different, or they may vanish.", "r²SCAN puts the filled 5f levels of plutonium too high and the empty ones too low, so the real gap may be much wider than r²SCAN's, as it was by 1.5 to 2 eV in our tests of three dioxides."], "caution": "Some of these results are doubtful; see the notes after them.", "values": {"magnetic_order": "antiferromagnetic", "kind_of_order_is_decided_in_this_method": true, "net_moment_μB_per_formula_unit": 0.0, "site_moments_μB": {"Pu": [3.41, -3.41], "Br1": [0.16, -0.16], "Br2": [0.16, -0.16], "Cl2": [0.11, -0.11], "Cl3": [0.11, -0.11]}, "with_spin_orbit": {"sizes_of_spin_moments_μB": {"Pu": 3.13, "Br": 0.12}}, "without_it_on_the_same_k_points": {"sizes_of_spin_moments_μB": {"Pu": 3.41, "Br": 0.16}}, "list_of_orders": [{"order": "the ground state's order (spins opposed in all of the Pu–Pu pairs at 5.33 Å and half at 6.45 Å)", "energy_meV_per_magnetic_atom": -3.9}, {"order": "spins opposed in none of the Pu–Pu pairs at 5.33 Å and all at 6.45 Å", "energy_meV_per_magnetic_atom": -0.1}, {"order": "parallel spins", "energy_meV_per_magnetic_atom": 0}, {"order": "spins opposed in none of the Pu–Pu pairs at 5.33 Å and half at 6.45 Å", "energy_meV_per_magnetic_atom": 0.7}]}, "structure": {"cell": {"a": 11.729, "b": 5.328, "c": 8.289, "beta": 134.83}, "sites": [["Pu", "2a", 0, 0, 0], ["Br", "2a", 0.0905, 0, 0.7867], ["Br", "2a", 0.3043, 0, 0.3859], ["Cl", "2a", 0.5046, 0, 0.0032], ["Cl", "2a", 0.7167, 0, 0.6311], ["Cl", "2a", 0.9218, 0, 0.208]], "relaxed_in": "r²SCAN+rVV10", "starting_structure": "a calculated one from the Alexandria database"}, "ground_state": {"method": "r²SCAN+rVV10", "program": "dft", "energy_above_hull_meV_per_atom": 172}, "notes_on_the_results": {"notes": ["By their coarse meshes of k-points, the list's energies can be several meV off.", "The crystal's relaxation began in space group Imm2 with 6 atoms in the primitive cell, and didn't keep that symmetry.", "Spins are opposed in all of the Pu–Pu pairs at 5.33 Å and in half at 6.45 Å. The spins form alternating (1 1 −1) layers, 4.5 Å apart. The pairs that Cl bridges at over 140° are Pu–Cl–Pu at 5.33 Å (178°), all opposed.", "This is the lowest state found from 18 collinear starts. The list's distances and energies, per Pu, are from rougher runs with fewer k-points, on one structure close to the final one. With the two compared states relaxed and with the full k-points, this state lies 3.9 meV per Pu below parallel spins.", "Parallel spins end 369 meV per Pu lower from a later start than from their first one, which may come from another structure, other moments or another filling of the orbitals. Much of that gain may come from another filling of the f orbitals, and not from the atoms' moves."]}}